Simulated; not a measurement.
{"formula": "YSi2", "space_group": "P6/mmm", "property": "dilute substitutional solute", "of": {"solute": "Sr"}, "method": {"name": "r²SCAN supercell, relaxed in a fixed cell and corrected for its strain", "program": "dft", "known_error": "In pure non-magnetic metals, plain r²SCAN missed 22 measured heats of solution by 0.13 eV on average and up to 0.5, 32 changes of volume by 0.6 Å³ and up to 3.8, with transition metals' the worst, and 18 bindings with a vacancy by 0.07 eV and up to 0.2, and all three heats at saturation were 0.3 to 0.7 eV too high; no compound was checked."}, "notes": ["One atom of Sr took the place of one of Y or Si in a supercell of 48 atoms that repeats every 10.7 Å, and the atoms were relaxed in the fixed cell. Each of two unlike sites was calculated.", "No site between the atoms was calculated. Each relaxation kept its starting symmetry, so a lower form with less would have been missed. Zero-point motion and the entropy of vibrations are left out.", "The remaining notes are on the crystal's structure and ground state.", "A real form can lie above another if it is made at high pressure or temperature. DFT can also misrank two forms, as r²SCAN puts rutile above anatase, and hcp Co above bcc."], "structure": {"cell": {"a": 4.066, "c": 4.002}, "sites": [["Y", "1a", 0, 0, 0], ["Si", "2d", "1/3", "2/3", 0.5]], "relaxed_in": "r²SCAN", "starting_structure": "a calculated one from the Materials Project"}, "values": {"replaces": "Y", "heat_of_solution_from_its_element_eV": -1.04, "chemical_potential_of_the_replaced_atom_for_that_heat_from_its_element_eV": -1.93, "heat_of_solution_at_saturation_eV": 0.23, "change_of_volume_Å3_per_solute_atom": 8.5, "strongest_binding_with_a_neighbouring_vacancy_that_is_not_rare_at_that_chemical_potential_eV": -0.05, "that_vacancy_is_of": "Si"}, "ground_state": {"method": "r²SCAN", "program": "dft", "energy_above_hull_meV_per_atom": 96, "magnetic_order": "none"}, "notes_on_the_results": {"notes": ["Its heat of solution on Y is −1.04 eV, counted from fcc Sr (space group Fm-3m, ferromagnetic in r²SCAN, unlike the real metal; the moments lower it by about 8 meV per atom), so dissolving it gives off heat. That is for the growth of the host that favours the solute most, with a chemical potential, counted from the element at 0 K, of −1.93 eV for Y, in equilibrium with elemental Si. It would be 2.57 eV on Si, in the growth that favours each. At saturation the heat on Y is 0.23 eV, with chemical potentials, counted from the elements at 0 K, of −1.27 eV for Sr and −1.93 eV for Y, in equilibrium with solid SrSi₂ from the Materials Project. The higher that is, the less dissolves. The host lies 96 meV per atom above its competing phases, which set the chemical potentials. Its own atoms' are on average that much higher, and one element's may be several times that, which would shift the heats.", "Relaxing moves the nearest atoms: 12 Si by 0.04 Å outwards on average. By the cell's stress and the host's bulk modulus, each atom of Sr would swell the crystal by 8.5 Å³, or 45% of a mean atom's volume. For the fixed cell's strain, 0.01 eV has been taken off its energy there. No moment was put on the solute.", "Its binding energy with a vacancy of Si at 3.08 Å is −0.05 eV, so they repel. There the Sr, which is on Y, moves 0.03 Å towards the empty site. With other neighbours it is 0.06 eV for Y at 4.00 Å and −0.06 eV for Y at 4.07 Å. Each is counted from the solute and the vacancy in cells of their own, with every cell corrected for its strain. A lone vacancy takes −0.75 eV on Si and 1.31 eV on Y, in the growth for which the heat of solution is given. A kind that takes over 0.3 eV more than the cheapest is rare, and its binding doesn't count.", "The remaining notes are on the crystal's structure and ground state.", "Another structure of this formula, one from the Materials Project in space group I4_1/amd, lies 17 meV per atom below the crystal."]}, "run_times": {"this_property": ["Choice of a supercell: 3 s on 16 vCPUs (AMD EPYC).", "r²SCAN single point, 3 runs (3 atoms, 3,072 k-points): 8 to 15 s each on 4 vCPUs (AMD EPYC), summing to 38 s.", "r²SCAN single point, 8 runs (192 k-points): from 45 s to 3.0 min (both of those: 47 atoms) on 16 vCPUs (AMD EPYC), summing to 14 min.", "r²SCAN relaxation in a fixed cell, 14 runs (16 k-points): from 13 s (48 atoms, 4 steps) to 47 s (47 atoms, 5 steps) on 16 vCPUs (AMD EPYC), summing to 6.5 min.", "Together these used 5.5 vCPU-hours.", "Its runs, timed or not, include those on the perfect crystal, but not any shared ones behind its elements' energies and its competing phases."]}}